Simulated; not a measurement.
{"formula": "Gd2O3", "space_group": "Ia-3", "property": "dielectric response", "method": {"name": "PBEsol perturbation theory, at 0 K, in its magnetic order and averaged over that order's domains", "program": "dft", "known_error": "In our tests of PBEsol on magnetic insulators, nearly all with a U, the electronic permittivity was typically 17% above the measured one (17 crystals, whose mean errors ran from 5 to 40%), and the static one typically 15% off, mostly too high, and at worst by about 43% (19, many measured at room temperature)."}, "notes": ["The indices and the reflectance, at normal incidence, hold well below the gap and above the vibrations, and the polarisability is by Clausius and Mossotti's relation.", "Tensors have x along a and y in the plane of a and b, and a Born tensor is that of the atom at its site's listed position, with a row for each direction of the field. An element's sites are numbered in the structure's order.", "The listed frequencies are harmonic, at Γ and transverse, with each degenerate set given once. Stability away from Γ wasn't calculated.", "The remaining notes are on the crystal's structure and ground state.", "The gap in r²SCAN is typically 20 to 30% too narrow, by our tests.", "r²SCAN can choose the wrong magnetic order, or give one to a crystal that really has none."], "caution": "The crystal's structure or ground state is in some doubt; see the notes after the results.", "values": {"static_permittivity": 15.5, "electronic_permittivity": 4.53, "ionic_permittivity": 10.9, "refractive_index": 2.13, "principal_refractive_indices": [2.128, 2.128, 2.128], "birefringence": 0.0, "reflectance_below_the_gap": 0.13, "electronic_polarisability_Å3_per_formula_unit": 9.92, "static_permittivity_tensor": [[15.5, 0, 0], [0, 15.5, 0], [0, 0, 15.5]], "electronic_permittivity_tensor": [[4.53, 0, 0], [0, 4.53, 0], [0, 0, 4.53]], "born_charges_e": [{"site": "Gd1", "mean": 3.97, "tensor": [[3.97, -0.58, -0.51], [-0.51, 3.97, -0.58], [-0.58, -0.51, 3.97]]}, {"site": "Gd2", "mean": 3.8, "tensor": [[3.61, 0, 0], [0, 3.7, 0.38], [0, 0.46, 4.08]]}, {"site": "O", "mean": -2.56, "tensor": [[-2.46, -0.01, 0.27], [0.06, -2.39, -0.29], [0.23, -0.19, -2.84]]}], "infrared_active_frequencies_cm-1": [84, 110, 122, 128, 142, 177, 216, 259, 286, 300, 319, 331, 371, 416, 439, 525], "permittivity_that_each_adds": [0.05, 0.0, 0.03, 0.14, 0.03, 0.04, 0.0, 5.46, 0.98, 0.92, 0.14, 2.82, 0.16, 0.06, 0.01, 0.11], "other_optical_frequencies_cm-1": [78, 93, 93, 97, 115, 133, 143, 166, 173, 177, 178, 280, 290, 296, 305, 319, 323, 336, 354, 357, 359, 363, 385, 400, 408, 428, 475, 500, 535, 542, 551, 557], "highest_polar_longitudinal_frequency_cm-1": 568}, "measured": ["The measured highest Raman-active phonon that isn't an LO mode is 569 cm⁻¹, at room temperature, by Raman scattering, on a powder (Abrashev et al., Journal of Applied Physics, 2014).", "A measured frequency includes anharmonicity, which a harmonic one leaves out, and a mode that the measurement doesn't see can lie higher.", "Measured: electronic permittivity 4.41 (square of refractive index).", "Measured: electronic permittivity 4.4 (square of refractive index).", "Measured: refractive index 1.977 (C, at 589 nm).", "Measured: refractive index 1.96 (cubic, single crystal, at 589 nm, 298 K).", "Measured: static permittivity 16.", "Measured: static permittivity 10.", "Measured: static permittivity 11.4 (polycrystal, 298 K)."], "structure": {"cell": {"a": 10.801}, "sites": [["Gd", "8a", 0, 0, 0], ["Gd", "24d", 0.2814, 0, 0.25], ["O", "48e", 0.0993, 0.1408, 0.6293]], "relaxed_in": "r²SCAN", "starting_structure": "a measured one from the Crystallography Open Database"}, "ground_state": {"method": "r²SCAN", "program": "dft", "energy_above_hull_meV_per_atom": 0, "magnetic_order": "ferrimagnetic", "kind_of_order_is_decided_in_this_method": false}, "notes_on_the_results": {"notes": ["Perturbation theory here doesn't take r²SCAN with spin, so the crystal was relaxed again in PBEsol. These results are for that crystal, and the structure that is given is the one from which it began. The new cell is 2.3% smaller, and its gap on the k-mesh is 3.08 eV.", "Of the 10.9 that the ions add to the mean permittivity, 5.46 comes from the vibration at 259 cm⁻¹ (kinetic energy 90% O and 10% Gd), 2.82 from that at 331 cm⁻¹ (94% O) and 0.98 from that at 286 cm⁻¹ (92% O). The lowest vibration that adds 0.1 or more is at 128 cm⁻¹ (98% Gd), and adds 0.14. The polar vibrations' mean frequency, weighted by what each adds and taken over inverse squares, is 275 cm⁻¹. That leaves out those under 128 cm⁻¹, which together add only 0.09.", "The lowest optical vibration's kinetic energy is 96% Gd, and the highest one's 98% O.", "The structure's symmetry forbids piezoelectricity.", "The remaining notes are on the crystal's structure and ground state.", "The magnetic order is undecided, since the lowest states are too close to rank with confidence. Its opposed Gd moments are equal, as in an antiferromagnet, and it counts as ferrimagnetic only because no symmetry relates their sites."]}, "run_times": {"this_property": ["PBEsol single point, 2 runs (40 atoms, spin-polarised): 51 s (3×3×3 k-mesh) and 90 s (72 k-points) on 16 vCPUs (Intel Xeon).", "PBEsol relaxation (40 atoms, 3×3×3 k-mesh, spin-polarised, 7 steps): 1.7 min on 16 vCPUs (AMD EPYC).", "PBEsol single point with band energies, 2 runs (40 atoms, 72 k-points, spin-polarised): 1.7 min (bands at 8 k-points) and 2.1 min (bands at 38 k-points) on 16 vCPUs (AMD EPYC).", "PBEsol DFPT Γ-point phonons, permittivity and Born charges with their ground state (40 atoms, 3×3×3 k-mesh, spin-polarised): 2.6 h on 16 vCPUs (Intel Xeon).", "Together these used 43 vCPU-hours."]}}